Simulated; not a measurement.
{"material": "amorphous Si₇₀Y₃₀ oxynitride with 36% N", "family": "silicate glasses and oxynitrides", "design": {"base": "Si", "second": "Y", "second_percent": 30, "third": null, "third_percent": 0, "fourth": null, "fourth_percent": 0, "nitrogen": 36}, "nominal_atomic_percent": {"N": 21.98, "O": 39.08, "Si": 27.26, "Y": 11.68}, "method": "One cell of this glass, which learned potentials quenched from the melt and DFT then relaxed. One cell's values scatter about the glass's. Springs kept the hot anions from pairing. So fast a quench leaves more disorder than a real glass has, and the composition may really crystallise or unmix. VASP then calculated the cells in r²SCAN+rVV10 at one k-point, without spin. A cell counts as relaxed if no force is over 0.15 eV/Å. A learned potential proposes how the ions follow a strain or a field, and directions in which it slides are pinned. That can leave one cell's modulus a fifth too high. The moduli are Voigt's averages, an upper bound. Neighbours are counted within 1.32 times the cation's usual distance to its three nearest anions, and their means are over the cations. The mean bond length averages each kind of bond's median. The formation energy is from the elements' crystals and molecules, whose runs had their own cutoff and k-meshes, with no correction. The electrons' responses are plain r²SCAN's. The spectrum is of independent electrons on a finer mesh, with the empty bands raised by HSE06's shift. Tauc's line is fitted where α is 30,000 to 200,000 per cm, and no gap is given where it ends well below the cells' lowest transitions. The index is at 633 nm, from ε∞ in a finite field, with that spectrum's dispersion.", "check_against_measurements": {"summary": "Against measurements on dense films and bulk glasses of oxides and oxynitrides, this method's mean error, and its root-mean-square error in a change, were: density 1% low and 5% (45 cases); Young's modulus 18% low and 21% (29 cases); index 1% high and 3% (34 cases); dielectric constant κ 3% low and 37% (76 cases); Tauc gap 13% low and 23% (31 cases, and 1 with no value). Over amorphous materials of all sorts, they were 1% high and 2% for 50 bond lengths, and 1% high and 13% for 53 coordination numbers. No formation energy or thermal conductivity was compared.", "properties": {"density": {"bar": "met", "least_change_taken_as_resolved": "12%"}, "Young's modulus": {"bar": "missed, with an error in a change of 21% (23% among films), against a bar of 11% and 64% for predicting no change", "least_change_taken_as_resolved": "26%"}, "refractive index": {"bar": "missed, with an error in a change of 4.1% among films, against a bar of 3.5% and 19% for predicting no change", "least_change_taken_as_resolved": "7%"}, "dielectric constant κ": {"bar": "missed, with an error in a change of 37% (45% among films), against a bar of 15% and 90% for predicting no change", "least_change_taken_as_resolved": "45%"}, "Tauc gap": {"bar": "missed, with an error in a change of 23%, against a bar of 9% and 39% for predicting no change", "least_change_taken_as_resolved": "26%"}, "mean bond length": {"bar": "missed, with an error in a change of 2.7% among films, against a bar of 2% and 22% for predicting no change", "least_change_taken_as_resolved": "4%"}, "mean coordination number": {"bar": "missed, with an error in a change of 13% (15% among films), against a bar of 10% and 69% for predicting no change", "least_change_taken_as_resolved": "17%"}}}, "atoms_in_the_cell": {"N": 22, "O": 39, "Si": 27, "Y": 12}, "density_g_per_cm3": 3.601, "youngs_modulus_gpa": 111.815, "mean_coordination": 4.667, "mean_bond_length_angstrom": 1.958, "formation_energy_ev_per_atom": -2.482, "static_dielectric_constant": 10.559, "refractive_index": 1.86, "tauc_gap_ev": 5.107, "bulk_modulus_gpa": 92.7, "shear_modulus_gpa": 43.04, "electronic_dielectric_constant": 3.374, "hse06_gap_between_levels_at_gamma_ev": 4.752, "failures": [], "structure_from_the_learned_potential": {"cubic_cell_side_angstrom": 10.867, "positions_angstrom": {"N": [[3.364, 10.515, 10.16], [10.0, 4.854, 4.163], [9.522, 6.198, 1.788], [5.189, 8.534, 0.702], [4.244, 7.408, 6.024], [1.601, 0.835, 5.616], [9.201, 5.461, 10.279], [3.372, 2.535, 6.951], [8.659, 3.605, 1.944], [7.982, 9.895, 7.204], [3.877, 4.851, 5.079], [10.348, 7.457, 4.07], [1.328, 0.978, 8.426], [8.713, 10.842, 1.119], [5.912, 4.173, 2.883], [8.995, 4.546, 7.455], [0.353, 9.19, 6.145], [6.902, 5.387, 0.658], [5.786, 9.599, 5.498], [6.041, 0.242, 10.779], [9.173, 8.219, 10.479], [0.776, 3.109, 6.321]], "O": [[1.382, 5.947, 2.699], [2.377, 5.763, 7.338], [9.695, 1.113, 7.47], [0.58, 3.092, 1.405], [4.418, 6.183, 1.756], [3.346, 1.928, 1.244], [4.527, 8.39, 3.345], [10.368, 6.69, 8.14], [8.029, 2.764, 4.098], [7.759, 1.201, 9.014], [0.672, 6.609, 10.837], [2.343, 10.524, 1.973], [7.613, 6.656, 8.521], [0.294, 10.023, 3.642], [5.252, 0.493, 8.364], [0.095, 9.486, 1.048], [6.96, 7.631, 2.538], [1.228, 1.057, 0.14], [5.553, 8.784, 9.158], [5.01, 2.708, 4.926], [2.917, 10.148, 7.263], [5.0, 5.337, 7.541], [10.405, 2.461, 9.781], [1.294, 9.101, 8.925], [6.675, 4.973, 5.292], [10.027, 10.585, 9.609], [2.913, 9.444, 4.846], [8.756, 9.648, 4.614], [7.608, 7.685, 5.777], [2.624, 7.939, 0.608], [7.12, 1.632, 6.564], [10.579, 2.192, 3.801], [4.474, 4.063, 0.53], [2.002, 3.668, 10.177], [2.334, 2.886, 4.131], [6.347, 10.19, 2.445], [5.849, 2.897, 9.157], [6.671, 1.74, 1.929], [4.004, 6.406, 9.984]], "Si": [[7.206, 3.011, 2.679], [7.061, 0.283, 1.32], [10.0, 6.796, 0.205], [0.954, 2.221, 4.887], [8.53, 4.98, 0.926], [2.271, 10.403, 8.794], [4.402, 8.68, 4.961], [1.812, 10.04, 5.931], [9.445, 3.422, 3.513], [10.525, 1.115, 8.87], [0.854, 2.682, 10.73], [10.697, 6.079, 3.122], [5.775, 8.691, 2.339], [1.779, 1.896, 7.046], [9.614, 9.754, 0.192], [2.745, 0.559, 0.708], [3.791, 5.881, 6.484], [3.437, 3.22, 5.387], [4.991, 9.824, 10.298], [4.029, 7.234, 0.541], [9.019, 5.748, 8.6], [8.097, 0.691, 7.491], [6.178, 1.3, 9.401], [10.334, 9.053, 4.653], [7.519, 9.342, 5.658], [5.438, 4.317, 4.508], [5.491, 4.953, 1.399]], "Y": [[10.846, 0.601, 2.079], [7.074, 7.411, 10.549], [1.908, 7.063, 9.278], [6.011, 7.689, 7.364], [1.616, 8.54, 2.429], [4.003, 4.112, 9.259], [5.023, 0.758, 6.331], [9.978, 8.888, 8.019], [8.06, 6.535, 4.017], [2.595, 3.907, 1.843], [7.005, 3.814, 7.215], [10.859, 5.174, 6.38]]}}, "structure_relaxed_by_dft": {"cubic_cell_side_angstrom": 10.834, "positions_angstrom": {"N": [[3.352, 10.534, 10.149], [10.022, 4.776, 4.116], [9.515, 6.178, 1.791], [5.178, 8.517, 0.682], [4.212, 7.406, 6.008], [1.561, 0.843, 5.608], [9.199, 5.435, 10.243], [3.353, 2.538, 6.934], [8.619, 3.577, 1.915], [7.939, 9.855, 7.172], [3.846, 4.837, 5.038], [10.239, 7.322, 4.247], [1.309, 0.999, 8.423], [8.724, 10.773, 1.151], [5.88, 4.157, 2.845], [8.967, 4.565, 7.383], [0.349, 9.151, 6.165], [6.889, 5.369, 0.62], [5.752, 9.594, 5.437], [6.054, 0.246, 10.761], [9.213, 8.178, 10.439], [0.763, 3.126, 6.294]], "O": [[1.393, 6.047, 2.738], [2.368, 5.712, 7.295], [9.665, 1.103, 7.438], [0.568, 3.192, 1.413], [4.39, 6.169, 1.712], [3.331, 1.991, 1.262], [4.441, 8.378, 3.306], [10.385, 6.667, 8.136], [8.002, 2.762, 4.091], [7.749, 1.208, 8.978], [0.727, 6.484, 10.805], [2.357, 10.553, 2.007], [7.646, 6.69, 8.499], [0.328, 9.858, 3.639], [5.241, 0.471, 8.376], [0.161, 9.418, 1.053], [6.879, 7.543, 2.562], [1.208, 1.1, 0.183], [5.547, 8.762, 9.124], [4.969, 2.681, 4.885], [2.904, 10.158, 7.251], [4.996, 5.327, 7.486], [10.33, 2.465, 9.773], [1.289, 9.09, 8.916], [6.639, 4.936, 5.257], [9.993, 10.557, 9.595], [2.883, 9.428, 4.83], [8.739, 9.61, 4.601], [7.536, 7.654, 5.735], [2.623, 7.944, 0.576], [7.075, 1.616, 6.538], [10.525, 2.12, 3.776], [4.449, 4.073, 0.473], [1.97, 3.667, 10.102], [2.295, 2.887, 4.099], [6.35, 10.113, 2.443], [5.836, 2.9, 9.119], [6.657, 1.695, 1.964], [3.992, 6.406, 9.892]], "Si": [[7.174, 2.995, 2.669], [7.071, 0.252, 1.336], [10.029, 6.751, 0.213], [0.922, 2.224, 4.872], [8.515, 4.962, 0.911], [2.254, 10.4, 8.789], [4.373, 8.671, 4.94], [1.786, 10.023, 5.925], [9.428, 3.376, 3.463], [10.473, 1.124, 8.856], [0.814, 2.722, 10.715], [10.66, 6.07, 3.15], [5.733, 8.637, 2.325], [1.751, 1.911, 7.036], [9.642, 9.702, 0.211], [2.743, 0.616, 0.725], [3.776, 5.869, 6.438], [3.399, 3.211, 5.361], [4.984, 9.831, 10.243], [4.02, 7.223, 0.484], [9.022, 5.729, 8.565], [8.067, 0.681, 7.453], [6.175, 1.31, 9.393], [10.295, 8.962, 4.687], [7.474, 9.313, 5.619], [5.398, 4.287, 4.468], [5.475, 4.938, 1.352]], "Y": [[0.031, 0.516, 2.124], [7.091, 7.412, 10.534], [1.873, 7.033, 9.204], [5.996, 7.636, 7.357], [1.793, 8.524, 2.481], [3.964, 4.098, 9.185], [4.975, 0.754, 6.34], [9.922, 8.855, 8.024], [8.002, 6.44, 4.026], [2.581, 3.978, 1.822], [6.985, 3.797, 7.186], [0.01, 5.212, 6.315]]}}, "run_times": ["melt and quench on the learned potential PET-MAD-S 1.6 (with VASP's single points, to correct its pressure), 6 runs (95 to 100 atoms): 6,658 to 11,149 s each on 4 vCPUs (AMD EPYC).", "r²SCAN+rVV10 relaxation in VASP, 6 runs (95 to 100 atoms): 367 to 557 s each on 16 vCPUs (AMD EPYC).", "r²SCAN response to a field in VASP, 4 runs (98 to 100 atoms): 1,432 to 2,066 s each on 16 vCPUs (AMD EPYC).", "r²SCAN+rVV10 force constants in VASP, 4 runs (98 to 100 atoms): 407 to 1,090 s each on 16 vCPUs (AMD EPYC).", "r²SCAN+rVV10 elastic constants in VASP, 6 runs (95 to 100 atoms): 766 to 2,733 s each on 16 vCPUs (AMD EPYC).", "HSE06 levels in VASP, 4 runs (98 to 100 atoms): 116 to 203 s each on 16 vCPUs (AMD EPYC, Intel Xeon).", "r²SCAN optical spectrum in VASP, 4 runs (98 to 100 atoms): 545 to 874 s each on 16 vCPUs (AMD EPYC)."]}